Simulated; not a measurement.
{"formula": "LaNi4Au", "space_group": "P-6m2", "property": "relaxed structure and formation energy", "method": {"name": "r²SCAN", "program": "our DFT code", "known_error": "On magnetic metals in our tests, it missed measured formation enthalpies by 0.08 eV per atom and volumes by 2% on average. Its competing phases and elements may have used any of our builds. Put on one zero, their energies agreed within 0.13 meV per atom in nine of ten, but about one magnetic run in fifty ended in another state."}, "notes": ["A learned potential took the relaxation's first steps, and DFT finished it. No distortion of lower symmetry was looked for, except any that an order of spins or orbitals brings, so the crystal may be unstable against one.", "The values with spin–orbit coupling rest on a further run, with no atom moved and the spins started along c. All the others leave it out. In our tests on six compounds, our DFT code and VASP differed by 0.01 eV per atom on average in the coupling's effect on the formation energy.", "The hull is built from a list of measured and predicted phases of these elements, in the same method. Most of those were relaxed by a learned potential and then loosely by DFT, which in a few left the potential's cell as it was.", "In our tests the cohesive energies of 22 transition metals missed by 0.4 eV per atom on average, and a compound carries its elements' errors in proportion.", "The states at the Fermi level are averaged over about 0.1 eV.", "A label such as Ni1 counts that element's sites, in the structure's order.", "The formation energy is relative to double hcp La, ferromagnetic fcc Ni and fcc Au."], "caution": "Some of these results are doubtful; see the notes after them.", "structure": {"cell": {"a": 5.162, "c": 4.042}, "sites": [["La", "1a", 0, 0, 0], ["Ni", "1c", "1/3", "2/3", 0], ["Ni", "3k", 0.4913, 0.5087, 0.5], ["Au", "1e", "2/3", "1/3", 0]], "relaxed_in": "r²SCAN", "before_relaxation": {"source": "a guess, made by putting other elements into another crystal's structure, and relaxing or resizing it with learned potentials", "space_group": "P-6m2", "cell": {"a": 5.149, "c": 4.057}, "sites": [["La", "1a", 0, 0, 0], ["Ni", "1c", "1/3", "2/3", 0], ["Ni", "3k", 0.4908, 0.5092, 0.5], ["Au", "1e", "2/3", "1/3", 0]]}}, "values": {"formation_energy_eV_per_atom": -0.261, "energy_above_hull_meV_per_atom": 77, "cohesive_energy_eV_per_atom": 4.59, "band_gap_eV": 0.0, "states_at_fermi_level_per_eV_per_atom": 0.77, "unenhanced_sommerfeld_coefficient_mJ_per_K2_per_mol_of_atoms": 1.83, "density_g_per_cm3": 10.16, "volume_Å3_per_atom": 15.55, "magnetic_order": "ferromagnetic", "kind_of_order_is_decided_in_this_method": true, "net_moment_μB_per_formula_unit": 1.31, "formation_energy_with_spin_orbit_eV_per_atom": -0.275, "band_gap_with_spin_orbit_eV": 0.0, "states_at_fermi_level_with_spin_orbit_per_eV_per_atom": 0.76, "dimensions_of_bonding": 3, "is_polar": false, "nearest_neighbours_Å": {"Ni–Ni": 2.45, "Ni–Au": 2.56, "La–Ni": 2.98}, "neighbours": {"La": "15 Ni (3 at 2.98 and 12 at 3.28 Å) and 3 Au at 2.98 Å", "Ni1": "6 Ni at 2.47 Å, 3 Au at 2.98 Å and 3 La at 2.98 Å", "Ni2": "6 Ni (2 at 2.45, 2 at 2.47 and 2 at 2.72 Å), 2 Au at 2.56 Å and 4 La at 3.28 Å [icosahedron]", "Au": "9 Ni (6 at 2.56 and 3 at 2.98 Å) and 3 La at 2.98 Å"}, "lowest_mixture_of_other_formulas": [{"formula": "LaNi5", "space_group": "P6/mmm", "share_of_atoms": 0.5, "formation_energy_eV_per_atom": -0.235, "structure_is_from": "the Materials Project"}, {"formula": "LaAu2", "space_group": "Imma", "share_of_atoms": 0.25, "formation_energy_eV_per_atom": -0.883, "structure_is_from": "the Materials Project"}, {"formula": "Ni", "share_of_atoms": 0.25}], "energy_above_that_mixture_meV_per_atom": 77}, "notes_on_the_results": {"notes": ["Learned potentials relaxed some other structures of this formula and put them higher, and DFT didn't calculate them, so one may still be lower. The nearest is in space group F-43m, and is estimated to lie about 30 meV per atom higher.", "The relaxed crystal is itself among the listed phases, one built by analogy with a form of LaNi₄Cu.", "DFT often gives a metal weak moments that the real one lacks, so this one's may not be real."]}, "run_times": {"relaxation_and_ground_state": ["The learned potential PET-OMat, first guess at the structure, which DFT may not use (6 atoms): 15 s on 4 vCPUs (Intel Xeon).", "Our DFT code, r²SCAN single point, 12 runs: from 7 s (6 atoms, 441 k-points, spin-polarised, light settings) to 82 s (12 atoms, 216 k-points, spin-polarised, light settings) on 4 vCPUs, summing to 5.6 min.", "Our DFT code, r²SCAN single point, 3 runs (12 atoms, spin-polarised): from 20 s (216 k-points, light settings) to 31 s (600 k-points) on 16 vCPUs (AMD EPYC), summing to 79 s.", "Our DFT code, r²SCAN relaxation (6 atoms, 441 k-points, spin-polarised, 5 steps): 39 s on 4 vCPUs (Intel Xeon).", "Our DFT code, r²SCAN single point, 2 runs (12 atoms, spin-polarised, light settings): 30 s (245 k-points) and 2.7 min (216 k-points) on 16 vCPUs.", "Our DFT code, r²SCAN single point, with its SCF unconverged (12 atoms, 216 k-points, spin-polarised, light settings): 4.8 min on 4 vCPUs (AMD EPYC).", "Our DFT code, r²SCAN single point with band energies (6 atoms, 1,200 k-points, bands at 209 k-points, spin-polarised): 14 s on 16 vCPUs (AMD EPYC).", "Our DFT code, r²SCAN single point with density of states (6 atoms, 252 k-points, 2,016-point k-mesh for the density of states, spin-polarised): 38 s on 4 vCPUs (Intel Xeon).", "Our DFT code, r²SCAN+SOC single point with density of states (6 atoms, 252 k-points, 2,016-point k-mesh for the density of states): 21 s on 16 vCPUs (AMD EPYC).", "Together these used 2.1 vCPU-hours."]}}